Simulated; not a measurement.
{"formula": "Sc2S3", "space_group": "R-3m", "property": "spin–orbit splittings at the band edges", "method": {"name": "r²SCAN with spin–orbit coupling", "program": "dft", "known_error": "In our tests on 11 semiconductors with no atom heavier than tellurium, r²SCAN's split-off energies were typically 5% under the measured ones (in Carrier and Wei, arXiv:cond-mat/0403409), while its gaps are usually too narrow, and its spin splittings have had only one test against measurement (Sakano et al., arXiv:1205.3005)."}, "notes": ["The bands, and so the gap, were made self-consistent with spin–orbit coupling, with no atom moved.", "The crystal has an inversion, which with time reversal keeps every level twofold, so no band's spins are split.", "Coordinates of k are in the reciprocal axes of the conventional cell.", "The remaining notes are on the crystal's structure and ground state.", "The gap in r²SCAN+rVV10 is typically 20 to 30% too narrow, by our tests."], "caution": "The crystal's structure or ground state is in some doubt; see the notes after the results.", "values": {"r²SCAN_gap_without_the_coupling_eV": 2.02, "r²SCAN_gap_with_the_coupling_eV": 2.02, "valence_top_at": "near k = (0.08, 0.08, 0)", "conduction_bottom_at": "zone-boundary point k = (0, 0.5, 1)", "valence_spin_splitting_meV": 0, "valence_spin_splitting_coefficient_α_eV_Å": 0, "conduction_spin_splitting_meV": 0, "conduction_spin_splitting_coefficient_α_eV_Å": 0}, "measured": ["Measured on Sc2S3 (Fddd): band gap 2.8 eV."], "structure": {"cell": {"a": 3.714, "c": 28.242}, "sites": [["Sc", "6c", 0, 0, 0.2733], ["S", "3a", 0, 0, 0], ["S", "6c", 0, 0, 0.4366]], "relaxed_in": "r²SCAN+rVV10", "starting_structure": "a calculated one from the Open Quantum Materials Database"}, "ground_state": {"method": "r²SCAN+rVV10", "program": "dft", "energy_above_hull_meV_per_atom": 90, "magnetic_order": "none"}, "notes_on_the_results": {"notes": ["Without the coupling, neither edge is a threefold level that lies clear of the other bands, so no split-off energy is given.", "The remaining notes are on the crystal's structure and ground state.", "The crystal lies 90 meV per atom above another structure of this formula, one from the Materials Project in space group Fddd."]}, "run_times": {"this_property": ["r²SCAN single point, 2 runs (5 atoms): 4 s (100 k-points) and 5 s (432 k-points) on 4 vCPUs (AMD EPYC).", "r²SCAN single point with band energies, 2 runs (5 atoms, 100 k-points): 5 s (bands at 81 k-points) and 6 s (bands at 55 k-points) on 4 vCPUs (AMD EPYC).", "r²SCAN+SOC single point with band energies (5 atoms, 100 k-points, with a search for the band edges over many further k-points): 6 s on 16 vCPUs (AMD EPYC).", "Together these used 2.9 vCPU-minutes."]}}